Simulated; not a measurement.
{"formula": "MnHfTiO6", "space_group": "P4_2nm", "property": "a calculation that gave no result", "of": {"calculation": "magnetocrystalline anisotropy", "settings": {"functional": "r2SCAN", "self-consistent": false}}, "method": {"name": "magnetocrystalline anisotropy, for the crystal as relaxed in r²SCAN+U (U = 1.7 eV on Mn and 1.4 eV on Ti)", "program": "dft"}, "notes": ["The remaining notes are on the crystal's structure and ground state.", "In our tests on oxides, the gap in r²SCAN with a U missed measured ones by 0.5 eV on average, and was about as often too wide as too narrow.", "r²SCAN+U can choose the wrong magnetic order, or give one to a crystal that really has none."], "structure": {"cell": {"a": 4.616, "c": 9.071}, "sites": [["Mn", "2a", 0, 0, 0], ["Hf", "2a", 0, 0, 0.3322], ["Ti", "2a", 0, 0, 0.666], ["O", "4c", 0.1836, 0.1836, 0.8376], ["O", "4c", 0.1976, 0.1976, 0.1558], ["O", "4c", 0.2052, 0.2052, 0.5078]], "relaxed_in": "r²SCAN+U (U = 1.7 eV on Mn and 1.4 eV on Ti)", "starting_structure": "a calculated one from the Alexandria database"}, "ground_state": {"method": "r²SCAN+U", "program": "dft", "energy_above_hull_meV_per_atom": 58, "magnetic_order": "antiferromagnetic"}, "notes_on_the_results": {"notes": ["The anisotropy is not settled, since the spins' response to spin–orbit coupling comes out unstable. An unstable response may be the method's fault, or the calculated collinear order may be no minimum."]}, "run_times": {"this_calculation": ["r²SCAN single point with force-theorem magnetic anisotropy, stopped by an error, 3 runs (36 atoms, 45 k-points, spin-polarised): 2.9 to 3.5 min each on 16 vCPUs (AMD EPYC), summing to 9.3 min."]}}